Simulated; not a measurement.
{"formula": "MgAg5", "space_group": "R32", "property": "optical response and colour of a metal", "method": {"name": "r²SCAN", "program": "dft", "known_error": "In our tests on 21 metals, its reflectance near 633 nm missed the measured one by 4 percentage points in the median, but by 19 to 28 in copper, TiN and AuAl₂, and in an earlier test by 38 in VN."}, "notes": ["The spectrum is that of independent particles, without local fields or spin–orbit coupling. The free electrons' damping isn't calculated, but taken as 0.1 eV. The transitions between bands are smeared by 0.1 eV, and their lifetimes, which would smooth peaks and dips, are left out.", "A reflectance is a flat surface's at normal incidence, and the colour is that of its mirror reflection in daylight. They and ε are means over polarisations. The film is free-standing and has that mean ε, and the sunlight is AM1.5G. The sphere is far smaller than the wavelength, and a value for a range is a mean over photon energy.", "r²SCAN puts the filled d bands of Ag too high, so any transitions from them begin too low, in a true metal by some tenths of an eV.", "The lowest plasmon is taken as the first energy at which ε₁ rises through zero with an ε₂ under 2, or under 5 if that zero is sharp. The strongest peak of energy loss can lie far higher."], "values": {"unscreened_plasma_energy_of_free_electrons_eV": 8.18, "least_unscreened_plasma_energy_over_polarisations_eV": 8.04, "polarisation_of_plasmon_and_onset": "none, as they are those of the mean ε", "lowest_plasmon_eV": 7.31, "interband_onset_eV": null, "reflectance_percent": {"450 nm": 86, "550 nm": 91, "633 nm": 92, "650 nm": 92}, "permittivity_at_633_nm": {"ε1": -21, "ε2": 4.8}, "interband_ε2": {"0.5 eV": 34, "0.75 eV": 14, "1 eV": 17, "1.25 eV": 20, "1.5 eV": 13, "2 eV": 3.6, "3 eV": 1.6, "5 eV": 3.7}, "plasmonic_quality_−ε1/ε2_at_633_nm": 4.4, "colour_CIELAB": {"L*": 96, "a*": -1, "b*": 4, "C*": 4}, "sunlight_absorbed_by_an_opaque_piece_percent": 11, "daylight_through_a_10_nm_film_percent": 44, "width_of_hyperbolic_range_eV": 0.0, "absorption_of_a_small_sphere_in_water_um2_per_um3": {"400 to 700 nm": 23, "700 to 1350 nm": 1.3}, "mean_interband_ε2_from_800_to_2500_nm": 17}, "structure": {"cell": {"a": 5.031, "c": 14.3}, "sites": [["Mg", "3a", 0, 0, 0], ["Ag", "6c", 0, 0, 0.3324], ["Ag", "9e", 0.6682, 0, 0.5]], "relaxed_in": "r²SCAN", "starting_structure": "a calculated one from the Materials Project"}, "ground_state": {"method": "r²SCAN", "program": "dft", "energy_above_hull_meV_per_atom": 10, "magnetic_order": "none"}, "notes_on_the_results": {"notes": ["The free electrons' plasma energy is 8.18 eV (8.0 across c and 8.4 along c). With the transitions between bands, the lowest plasmon lies at 7.31 eV, where the mean ε₁ rises through zero and ε₂, with the free electrons' part, is 1.6. By axis, the lowest plasmons are: 7.25 eV across c and 7.46 eV along c.", "Up to 8 eV, the mean ε₂ of the transitions between bands has local peaks of 21 at 1.2 eV and 4.1 at 4.5 eV. It is already over 1 at 0.3 eV, the lowest energy that is looked at, so no onset is given. A clear window, in which it stays under 1 just above the plasmon, is looked for only where the plasmon lies under 5 eV.", "At 633 nm, depending on the polarisation, it reflects 90% across c and 94% along c, a contrast of 4 points.", "Between 0.5 and 5 eV, a small sphere of it in water absorbs with its most prominent peak at 3.34 eV, where its cross-section for each volume is 265 μm² per μm³ and ε is −3.5 + 1.0i for the polarisation that absorbs most. The sphere's plasmon needs ε₁ near −3.5 and a small ε₂.", "From 7.26 eV to 7.45 eV, ε₁ is negative for one polarisation and positive for another. But to count as hyperbolic it has to be larger in size than ε₂ in both, and no such range is 0.05 eV wide. Within that stretch it comes nearest at 7.35 eV, where ε is 0.12 + 1.6i across c and −0.11 + 1.6i along c."]}, "run_times": {"this_property": ["r²SCAN single point with independent-particle optics (6 atoms, 675 k-points, 86 bands, k·p interpolation between the k-points): 57 s on 4 vCPUs (AMD EPYC)."]}}